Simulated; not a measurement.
{"formula": "Rh2PdIn4", "space_group": "I4/mmm", "property": "electric field gradients and quadrupole couplings", "method": {"name": "r²SCAN", "program": "our DFT code", "known_error": "In our tests on 74 crystals, 83 quadrupole couplings of various elements lay typically 10% from the measured ones, and within 25% four times in five, though small ones can be far off."}, "notes": ["The gradients are for atoms at rest. Vzz is the tensor's principal value of largest size. A coupling is the size of eQVzz/h, for the isotope's tabulated quadrupole moment Q (Stone, IAEA, INDC(NDS)-0833, 2021).", "Spin–orbit coupling is left out, which can move the gradients at and beside In. In our tests it moved some heavy elements' by next to nothing, and Bi's in Bi₂Se₃ by over half.", "The gradient at Pd is what is left of large parts that cancel. In our repeats of gradients over 0.3 × 10²¹ V/m² that passed our other checks, our DFT code's and VASP's sizes differed by over a quarter at 3 of 36 sites of Pd and 12 of 55 of Pt."], "caution": "Some of these results are doubtful; see the notes after them.", "values": {"sites": {"Rh": {"Vzz_1e21_V_per_m2": 2.31, "asymmetry": 0.3}, "Pd": {"Vzz_1e21_V_per_m2": 5.0, "asymmetry": 0.0, "isotope": "105Pd", "quadrupole_coupling_size_MHz": 79.7, "highest_NQR_line_MHz": 23.9}, "In": {"Vzz_1e21_V_per_m2": 15.4, "asymmetry": 0.43, "Vzz_axis": "at 62° to its shortest bond (to Pd)", "isotope": "115In", "quadrupole_coupling_size_MHz": 287, "highest_NQR_line_MHz": 47.0}}}, "structure": {"cell": {"a": 6.482, "c": 6.246}, "sites": [["Rh", "4c", 0, 0.5, 0], ["Pd", "2a", 0, 0, 0], ["In", "8f", 0.25, 0.25, 0.25]], "relaxed_in": "r²SCAN", "starting_structure": "a calculated one from the Alexandria database"}, "ground_state": {"method": "r²SCAN", "program": "our DFT code", "energy_above_hull_meV_per_atom": 48, "magnetic_order": "none"}, "notes_on_the_results": {"notes": ["By Löwdin's projections, In's p orbital along the axis of Vzz holds 0.59 electrons, and the two across it 0.73 each on average. These counts move charge from anions to cations, so they compare only between sites with like neighbours, and to about 0.03 electron. In our tests an imbalance of under 0.2 electron followed the gradient poorly.", "At Rh and Pd, a coarser mesh of k-points may change the gradient by up to a quarter, or by 0.04 × 10²¹ V/m² where it is small."]}, "run_times": {"this_property": ["Our DFT code, r²SCAN single point with electric field gradients (7 atoms, 2,916 k-points): 10 s on 16 vCPUs (AMD EPYC).", "Our DFT code, r²SCAN single point with electric field gradients (7 atoms, 1,372 k-points): 19 s on 4 vCPUs (AMD EPYC).", "Our DFT code, r²SCAN single point (7 atoms, 9×9×9 k-mesh): 24 s on 4 vCPUs (AMD EPYC).", "Together these used 5.5 vCPU-minutes."]}}